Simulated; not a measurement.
{"series": "Ions by the loss of CO from Hf(CO)X4, in the gas", "what_changes": "the ligand X", "about": "These values are gathered from the members' own records, and the series may have further members that aren't given here. A pair of members is compared in the methods that have both. The methods disagree on it if two put it in opposite orders, each by more than any stated margin, and it's otherwise too close to tell if one is within that margin. Signs are counted likewise. A percentage is null where the mean size is within the margin. Agreement between methods doesn't show that they're right.", "quantities": [{"quantity": "the threshold at 0 K of dissociative ionisation, in eV", "methods_and_checks": ["A threshold is the least energy that an electron has to bring for the parts at rest, with no barrier or resonance calculated, and a negative one means that the step gives out energy. Single points in PySCF, in a triple-zeta basis with diffuse functions (quadruple zeta for CCSD(T)), on ωB97X-D3(BJ) structures, with a shared spin–orbit shift and, unless the value is vertical, zero-point energy. A member may never have been made. Each ion has the lowest form that any start reached. Other isomers weren't searched for, and may lie lower. The check that follows covers only the members that are marked as within it. On 16 measured thresholds of dissociative ionisation (of halomethanes, three hydrides and three carbonyls), ωB97M-V is off by a mean of 0.25 eV (2.1%), which passes the limit of 3% that was set beforehand, as do its trends."], "members": [{"member": "e⁻ + HfF4(CO) → HfF4⁺ + CO + 2 e⁻ (X = F)", "ωB97M-V": 14.33, "PBE0-D3(BJ)": 14.17, "r²SCAN-D4": 14.04, "B2GP-PLYP-D3(BJ)": 14.6, "CCSD(T)": 14.63}, {"member": "e⁻ + HfCl4(CO) → HfCl4⁺ + CO + 2 e⁻ (X = Cl)", "ωB97M-V": 11.64, "PBE0-D3(BJ)": 11.51, "r²SCAN-D4": 11.48, "B2GP-PLYP-D3(BJ)": 11.7, "CCSD(T)": 11.73}, {"member": "e⁻ + Hf(OMe)4(CO) → Hf(OMe)4⁺ + CO + 2 e⁻ (X = OMe, methoxo)", "ωB97M-V": 9.22, "PBE0-D3(BJ)": 9.05, "r²SCAN-D4": 8.87, "B2GP-PLYP-D3(BJ)": 9.29}], "agreement": {"margin": 0.05, "all methods": {"on_each_member's_sign": {"agree": 3, "disagree": 0}, "on_each_pair's_order": {"agree": 3, "disagree": 0}}, "PBE0-D3(BJ) against ωB97M-V": {"on_each_member's_sign": {"agree": 3, "disagree": 0}, "on_each_pair's_order": {"agree": 3, "disagree": 0}, "mean_difference": -0.153, "mean_absolute_difference_as_percent_of_the_mean_size": 1.3, "mean_absolute_difference_in_changes_between_members_as_percent_of_their_mean_size": 0.8}, "r²SCAN-D4 against ωB97M-V": {"on_each_member's_sign": {"agree": 3, "disagree": 0}, "on_each_pair's_order": {"agree": 3, "disagree": 0}, "mean_difference": -0.267, "mean_absolute_difference_as_percent_of_the_mean_size": 2.3, "mean_absolute_difference_in_changes_between_members_as_percent_of_their_mean_size": 3.7}, "B2GP-PLYP-D3(BJ) against ωB97M-V": {"on_each_member's_sign": {"agree": 3, "disagree": 0}, "on_each_pair's_order": {"agree": 3, "disagree": 0}, "mean_difference": 0.133, "mean_absolute_difference_as_percent_of_the_mean_size": 1.1, "mean_absolute_difference_in_changes_between_members_as_percent_of_their_mean_size": 4.1}, "CCSD(T) against ωB97M-V": {"on_each_member's_sign": {"agree": 2, "disagree": 0}, "on_each_pair's_order": {"agree": 1, "disagree": 0}, "mean_difference": 0.195, "mean_absolute_difference_as_percent_of_the_mean_size": 1.5, "mean_absolute_difference_in_changes_between_members_as_percent_of_their_mean_size": 7.8}}}, {"quantity": "the threshold at 0 K of dissociative attachment, with the electron on what remains, in eV", "methods_and_checks": ["A threshold is the least energy that an electron has to bring for the parts at rest, with no barrier or resonance calculated, and a negative one means that the step gives out energy. Single points in PySCF, in a triple-zeta basis with diffuse functions (quadruple zeta for CCSD(T)), on ωB97X-D3(BJ) structures, with a shared spin–orbit shift and, unless the value is vertical, zero-point energy. A member may never have been made. Each ion has the lowest form that any start reached. Other isomers weren't searched for, and may lie lower. Thresholds of attachment aren't checked against measurements."], "members": [{"member": "e⁻ + HfF4(CO) → HfF4⁻ + CO (X = F)", "ωB97M-V": -0.08, "PBE0-D3(BJ)": -0.11, "r²SCAN-D4": -0.11, "B2GP-PLYP-D3(BJ)": -0.06, "CCSD(T)": -0.12}, {"member": "e⁻ + HfCl4(CO) → HfCl4⁻ + CO (X = Cl)", "ωB97M-V": -0.95, "PBE0-D3(BJ)": -0.84, "r²SCAN-D4": -0.84, "B2GP-PLYP-D3(BJ)": -0.78, "CCSD(T)": -0.92}, {"member": "e⁻ + Hf(OMe)4(CO) → Hf(OMe)4⁻ + CO (X = OMe, methoxo)", "ωB97M-V": 0.87, "PBE0-D3(BJ)": 0.81, "r²SCAN-D4": 0.73, "B2GP-PLYP-D3(BJ)": 0.94}], "agreement": {"margin": 0.05, "all methods": {"on_each_member's_sign": {"agree": 3, "disagree": 0}, "on_each_pair's_order": {"agree": 3, "disagree": 0}}, "PBE0-D3(BJ) against ωB97M-V": {"on_each_member's_sign": {"agree": 3, "disagree": 0}, "on_each_pair's_order": {"agree": 3, "disagree": 0}, "mean_difference": 0.00667, "mean_absolute_difference_as_percent_of_the_mean_size": 10.5, "mean_absolute_difference_in_changes_between_members_as_percent_of_their_mean_size": 9.3}, "r²SCAN-D4 against ωB97M-V": {"on_each_member's_sign": {"agree": 3, "disagree": 0}, "on_each_pair's_order": {"agree": 3, "disagree": 0}, "mean_difference": -0.02, "mean_absolute_difference_as_percent_of_the_mean_size": 14.7, "mean_absolute_difference_in_changes_between_members_as_percent_of_their_mean_size": 13.7}, "B2GP-PLYP-D3(BJ) against ωB97M-V": {"on_each_member's_sign": {"agree": 3, "disagree": 0}, "on_each_pair's_order": {"agree": 3, "disagree": 0}, "mean_difference": 0.0867, "mean_absolute_difference_as_percent_of_the_mean_size": 13.7, "mean_absolute_difference_in_changes_between_members_as_percent_of_their_mean_size": 8.2}, "CCSD(T) against ωB97M-V": {"on_each_member's_sign": {"agree": 2, "disagree": 0}, "on_each_pair's_order": {"agree": 1, "disagree": 0}, "mean_difference": -0.005, "mean_absolute_difference_as_percent_of_the_mean_size": 6.8, "mean_absolute_difference_in_changes_between_members_as_percent_of_their_mean_size": 8.0}}}]}